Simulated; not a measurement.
{"step": "BN(C(CH3)(NCH3))(CH3)* → Me-amd* + B*", "abbreviations": {"Me-amd": "N,N'-dimethylacetamidinate, C4H9N2"}, "face": "Cu(111)", "about": "Part of a network of reactions for the thermal atomic layer deposition of Cu on itself. The slab was cut from the crystal at rev-vdW-DF2's lattice (a = 3.608 Å), and is 6.2 Å thick, with its lowest 50% of atoms held. In rev-vdW-DF2's tests of this slab with Cl, CO and an adatom, a finer k-mesh than the energies' moved an energy of adsorption by up to 0.02 eV (1.4%), a wider cell (where the site was the same) by 0.03 eV (2.2%), and more held layers by 0.04 eV (3.0%), where the percentages are of those energies' mean size.", "method": "Plane-wave PAW DFT in our DFT code. rev-vdW-DF2 made the structures and vibrations, from starts that learned potentials proposed, and r²SCAN+rVV10, optB88-vdW and RPBE are single points on those structures. optB88-vdW is close kin to rev-vdW-DF2, so their agreement shows little, and RPBE has no dispersion, so it binds large fragments too weakly. A star marks what is adsorbed. Each fragment is alone in its cell on a clean face, where a film that grows is crowded and rough. Energies are electronic, with no zero-point energy unless they say so. The slab is Cu64, with its lowest 32 atoms held, in a cell of 0.90 nm² by 25 Å, with a dipole correction. Its k-mesh is 2×2 shifted for structures and 4×4 shifted for energies, which are extrapolated from a Gaussian smearing of 0.2 eV. Each energy had a search for lower electronic states. rev-vdW-DF2's also tested for a magnet, and the other methods have spin only where it found one. Wavenumbers are with the slab held still, so by the reduced mass the stretch of a bond to one of its atoms is too low, by up to about half where that atom is much the lighter. Reactants and products are each at their lowest found, and apart, from runs that aren't among those timed here. Atoms count as bonded within 1.22 times the sum of their covalent radii plus 0.1 Å, and hollows of different stacking aren't told apart.", "search": "The learned potential PET-MAD began 18 scans and 40 guesses with the bonds half made, and refined the lowest, which it also tried at 24 other places. Another learned potential climbed from 32 copies of the lowest tops. DFT tried 3 of the lowest paths, and a lower one may exist. Moves between sites and conformers are taken to be faster than the step. One calculator jumped between all these structures, which is the likely cause of any warning on its trajectory's energy.", "known_errors": ["Against 15 barriers of small molecules on Ru, Rh, Ir and NiAl, derived from measurements (three are those of functionals that match molecular beams, one of them RPBE), the mean absolute error was 0.41 eV (46% of the mean size) in rev-vdW-DF2, 0.50 (55%) in r²SCAN+rVV10, 0.35 (39%) in optB88-vdW and 0.16 (18%) in RPBE. On average rev-vdW-DF2 put the 7 from the gas 0.56 eV (77%) too low, the 5 splittings on the surface 0.29 eV (31%) too low and the 3 recombinations 0.28 eV (22%) too high. In rev-vdW-DF2, 29 differences between them of over 0.2 eV (0.87 on average) were 58% off, and 86% had the right sign. So rev-vdW-DF2 missed our pass mark (0.2 eV and 25%, with differences under 50% off and 85% right in sign). RPBE met it. Trends between faces are barely tested. No measured case had a halogen, a precursor or a large ligand, or was on Mo or a silicide.", "A random 162 steps were searched again on PET-MAD alone, about three times as hard and from another seed. In rev-vdW-DF2 its top was over 0.1 eV lower (about 14% of a typical barrier) in 24, and that much higher in 11. Only 10 of the lower ones were converged saddles that lead to the products, and those were at most 0.5 eV lower.", "As a test of the program alone, VASP made r²SCAN+rVV10 single points on the same structures for 1099 steps of smaller fragments without spin. Its barriers differed from our DFT code's by a mean 0.004 eV (0.6% of their mean size), and by at most 0.03."], "outcome": "The top is a saddle that was converged on DFT's forces, with a negative curvature along its mode. DFT relaxations from its two sides gave the structures before and after it. Those could stop at 0.05 eV/Å, so either may be a shelf and no true minimum.", "top_above_the_reactants_eV": {"rev-vdW-DF2": 2.12, "r²SCAN+rVV10": 1.98, "optB88-vdW": 2.14, "RPBE": 2.42, "range": "0.44 eV, 20% of their mean size (0.16 eV without RPBE)"}, "reaction_energy_eV": {"rev-vdW-DF2": 1.9, "r²SCAN+rVV10": 1.71, "optB88-vdW": 1.9, "RPBE": 2.14, "range": "0.43 eV, 22% of their mean size (0.19 eV without RPBE)", "signs": "agree"}, "rates": {"about": "By transition-state theory, at kT/h over the highest in free energy of the top and the two sides, with no tunnelling, diffusion or count of equivalent paths. Where two fragments meet, a constant is per site, and is to be multiplied by both coverages. The adsorbate's atoms vibrate harmonically on a rigid slab, with imaginary modes and those under 50 cm⁻¹ raised to that, which understates the entropy of what is loosely bound.", "°C": [200, 300, 400], "forward": {"rev-vdW-DF2_zero_point_change_to_the_top_eV": -0.05, "rev-vdW-DF2_prefactor_over_the_top_at_300_°C_per_s": "1.6e+12", "log10_rate_constant_per_s": {"rev-vdW-DF2": [-9.8, -6.0, -3.2], "r²SCAN+rVV10": [-8.4, -4.8, -2.2], "optB88-vdW": [-10.0, -6.1, -3.4], "RPBE": [-13.1, -8.6, -5.5], "range": [4.7, 3.8, 3.3], "range_without_RPBE": [1.6, 1.3, 1.2]}}, "backward": {"rev-vdW-DF2_zero_point_change_to_the_top_eV": 0.0, "rev-vdW-DF2_prefactor_over_the_top_at_300_°C_per_s": "1.6e+12", "log10_rate_constant_per_s": {"rev-vdW-DF2": [9.9, 10.3, 10.6], "r²SCAN+rVV10": [9.4, 9.9, 10.2], "optB88-vdW": [9.7, 10.2, 10.5], "RPBE": [9.2, 9.7, 10.1], "range": [0.7, 0.6, 0.5], "range_without_RPBE": [0.5, 0.4, 0.4]}}}, "in_rev-vdW-DF2": {"apart": {"BN(C(CH3)(NCH3))(CH3)*": "B to 4 Cu; N to 1 Cu", "B*": "B to 4 Cu", "Me-amd*": "N to 1 Cu (×2)"}, "along_the_path": {"before": {"eV_against_the_top_on_the_structures_mesh": -2.05, "parting_B1–N2_Å": 1.44, "bonded": "B to 4 Cu; N to 1 Cu"}, "top": {"eV_against_the_top_on_the_structures_mesh": 0.0, "parting_B1–N2_Å": 2.53, "bonded": "B to 4 Cu; N to 1 Cu (×2)"}, "after": {"eV_against_the_top_on_the_structures_mesh": -0.18, "parting_B1–N2_Å": 3.67, "bonded": "B to 4 Cu; N to 2 Cu; N to 1 Cu"}}, "at_the_top": {"bonds_to_the_slab_Å": {"B1–Cu(s)": [1.87, 1.88, 2.14, 2.19], "N2–Cu(s)": [1.99], "N12–Cu(s)": [1.98]}, "own_bonds_Å": {"N2–C3": 1.46, "N2–C7": 1.34, "C7–C8": 1.51, "C7–N12": 1.33, "N12–C13": 1.46}, "bader_charge_e": -0.42, "bader_charges_e": {"B1": -0.02, "N2": -1.09, "C3": 0.34, "C7": 1.03, "C8": 0.01, "N12": -1.1, "C13": 0.33}, "work_function_eV": {"clean": 5.02, "with_it": 3.87}, "d_band_centre_of_the_bonded_atoms_when_clean_eV": -2.44, "largest_move_of_a_slab_atom_Å": 0.34, "wavenumbers_cm-1": "86i 52 60 84 94 154 186 207 215 232 244 277 351 407 425 522 560 603 645 807 959 1002 1023 1067 1081 1097 1126 1140 1344 1365 1373 1403 1409 1423 1430 1431 1442 1458 1490 2881 2886 2933 2946 2952 2953 2966 3018 3077", "structure_Å": "B1 0.00 0.00 0.94; N2 1.97 -0.96 2.20; C3 1.41 -2.06 2.98; H4 0.75 -2.66 2.33; H5 2.20 -2.74 3.36; H6 0.80 -1.71 3.84; C7 2.66 0.00 2.84; C8 2.74 -0.05 4.35; H9 3.51 0.61 4.75; H10 1.77 0.25 4.78; H11 2.95 -1.07 4.69; N12 3.25 0.97 2.15; C13 3.91 2.05 2.90; H14 3.24 2.52 3.63; H15 4.22 2.84 2.19; H16 4.83 1.70 3.41; Cu(s) -0.80 -1.38 -0.04; Cu(s) -1.72 0.99 0.14; Cu(s) 1.79 -1.05 0.22; Cu(s) 0.76 1.40 -0.05; Cu(s) 3.27 1.11 0.18"}}, "run_times": ["a search for a fragment's poses with the learned potential PET-MAD (80 atoms): 839 s on 16 vCPUs (AMD EPYC).", "a search for a step's saddles with the learned potential PET-MAD (80 atoms): 2,428 s on 16 vCPUs (Intel Xeon).", "rev-vdW-DF2 search for a saddle and its ends in our DFT code, with the learned potential PET-MAD choosing the steps (80 atoms): 3,803 s on 16 vCPUs (Intel Xeon).", "rev-vdW-DF2 relaxation of a slab in our DFT code (64 atoms): 33 s on 16 vCPUs (AMD EPYC).", "rev-vdW-DF2 single point on a slab in our DFT code, with a search for lower electronic states, 3 runs (64 to 80 atoms): 22 to 434 s each on 16 vCPUs (AMD EPYC, Intel Xeon).", "r²SCAN+rVV10 single point on a slab in our DFT code, with a search for lower electronic states, 2 runs (64 to 80 atoms): 210 to 274 s each on 16 vCPUs (AMD EPYC).", "optB88-vdW single point on a slab in our DFT code, with a search for lower electronic states, 2 runs (64 to 80 atoms): 73 to 95 s each on 16 vCPUs (AMD EPYC, Intel Xeon).", "RPBE single point on a slab in our DFT code, with a search for lower electronic states, 2 runs (64 to 80 atoms): 50 to 61 s each on 16 vCPUs (AMD EPYC).", "searches for saddles and their ends with a learned potential, and not DFT (80 atoms): 29 s on one shared H100.", "rev-vdW-DF2 force constants of an adsorbate by finite differences in our DFT code, 3 runs (80 atoms): 712 to 1,583 s each on 16 vCPUs (AMD EPYC, Intel Xeon)."]}